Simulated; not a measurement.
{"material": "HfW₂ on GaN(10-10)", "family": "contacts to nitride semiconductors", "design": {"semiconductor": "GaN", "face": "(10-10)", "contact": "HfW2"}, "name": "HfW₂ on GaN(10-10)", "semiconductor": "GaN", "semiconductor_face": "(10-10)", "contact": "HfW2", "contact_structure": "relaxed from COD 1538989", "contact_space_group": "Fd-3m", "spin": "none, so any magnetic order is left out", "terminating_element": null, "segregated_element": null, "method": "Periodic cells of alternating semiconductor and contact, each with two interfaces and its own orientation of the contact, which takes the strain. The learned potential PET-MAD chose each cell's endings and arrangement. Our DFT code then relaxed all but the semiconductor's middle in r²SCAN (PAW, 480 eV). A barrier joins r²SCAN's Fermi level to the bulk's HSE06 band edges through the electrostatic potential in that middle, with spin–orbit coupling in the valence edge. It and the interface energy are means of the cell's two interfaces. The interface energy is against the bulk semiconductor and the strained contact, whose strain energy is the learned potential's, at the chemical potentials given, which are in the middle of any range that is left free, and against the pure element for any added atoms. That with no reservoir has each cell at the potentials that favour it least, of those that the two crystals allow. A relaxation has settled once its forces are under 0.12 eV/Å and the next step promises under 0.03 eV, or once they are under 0.35 eV/Å and two steps have gained under 0.03 eV.", "check_against_measurements": {"summary": "This method failed its comparison with measurements on such contacts. Against published electron barriers of 13 contacts on GaN and AlN, it was 1.16 eV off (root mean square), though studies of n-type and p-type layers differ by more than that among themselves. Within one study, the difference between two contacts was 1.00 eV off, which is worse than the 0.42 eV of predicting none. AlGaN₂, BN, most compounds and interface energies are unchecked. That comparison came before the search was made to favour stoichiometric faces, and a rerun of most of its cases was still worse than predicting none. The calculated gaps of GaN and AlN are 3.15 and 5.61 eV, against a measured 3.43 (Liu et al., MRS Proceedings) and 6.02 (Physical Review B 82, 075208, 2010). So these values are this method's, and aren't known to be a real contact's.", "properties": {}}, "notes": ["every interface is clean and at 0 K; the search lets the outer 3 to 4 Å of each crystal mix, which for a reactive metal can take up most or all of the contact, as that may be only 11 Å thick", "the search is short and can miss the lowest arrangement, and the barriers have no image lowering or band bending", "the k-mesh is shifted to leave out the zone's centre, so states at a band's very edge aren't sampled; a negative barrier means that the Fermi level lies in the band, and its size is rough", "VASP supplied the band edges' small steps from the k-mesh to the true extrema, and the spin–orbit shift", "in choosing the cells, any more or less N than a stoichiometric face has was priced at whichever end of the semiconductor's range of chemical potentials favours it least"], "caution": "Some of these results are doubtful; see the notes after them.", "electron_barrier_eV": 0.61, "hole_barrier_eV": 2.55, "hse06_band_gap_eV": 3.15, "interface_energy_J_per_m2": 0.8, "interface_energy_with_no_reservoir_J_per_m2": 1.0, "values_are": "means over the cells", "cells_without_a_result": 0, "barrier_standard_error_eV": 0.27, "barrier_standard_error_is": "from the 0.27 eV by which such a contact's cells usually scatter", "chemical_potentials_against_the_elements_eV": {"Ga": -0.65, "N": -0.65, "Hf": -0.25, "W": -0.12}, "cells": [{"contact_face": "(111)", "contact_strains_percent": [2.9, -3.2], "area_angstrom2": 49.7, "formula": "Ga47Hf17N47W24", "electron_barrier_eV": 0.61, "hole_barrier_eV": 2.55, "interface_energy_J_per_m2": 0.8, "rough_electron_barriers_at_the_semiconductors_upper_and_lower_faces_from_the_field_in_its_middle_eV": [0.47, 0.74], "k_mesh": [6, 4, 1], "largest_force_eV_per_angstrom": 0.093, "relaxation_settled": true, "thickest_mixed_layer_angstrom": 2.0, "contact_atoms": 41, "contact_atoms_over_3.6_angstrom_from_the_semiconductors": 22, "structure_from_the_learned_potential": {"lattice_angstrom": [[0.0, 5.194, 0.0], [-9.565, 0.0, 0.0], [1.637, 2.345, 37.302]], "species": ["W", "W", "W", "W", "W", "W", "Hf", "Hf", "Ga", "W", "Hf", "Hf", "N", "N", "N", "Ga", "Ga", "N", "Ga", "Ga", "Ga", "N", "N", "N", "N", "N", "Ga", "Ga", "Ga", "Ga", "N", "Ga", "N", "Ga", "N", "Ga", "N", "Ga", "N", "Ga", "N", "Ga", "N", "Ga", "N", "Ga", "N", "Ga", "N", "Ga", "N", "Ga", "N", "Ga", "N", "Ga", "N", "Ga", "N", "Ga", "N", "Ga", "N", "Ga", "N", "Ga", "N", "Ga", "N", "Ga", "N", "Ga", "N", "Ga", "N", "Ga", "N", "Ga", "Ga", "Ga", "N", "N", "N", "N", "Ga", "N", "Ga", "N", "Ga", "Ga", "Ga", "Ga", "N", "N", "N", "N", "N", "Ga", "Ga", "N", "Ga", "Hf", "Ga", "N", "N", "Hf", "Hf", "W", "Ga", "Hf", "Hf", "W", "W", "W", "W", "W", "W", "Hf", "Hf", "W", "W", "Hf", "Hf", "W", "W", "W", "W", "W", "W", "Hf", "Hf", "W", "W", "Hf", "Hf"], "cartesian_positions_angstrom": [[-0.948, 2.311, -12.912], [-3.365, 1.051, -12.894], [-0.95, 4.931, -12.875], [-5.736, 4.896, -12.724], [-8.102, 3.604, -12.708], [-5.763, 2.301, -12.698], [-3.333, 3.692, -11.365], [-8.059, 0.856, -10.915], [-0.454, 3.646, -10.772], [-4.864, 0.917, -10.473], [-1.722, 1.007, -10.286], [-6.392, 3.396, -9.715], [-3.357, 5.121, -9.411], [-6.449, 0.316, -9.388], [-9.532, 0.661, -9.206], [-3.481, 2.775, -8.978], [-9.055, 2.551, -8.946], [-6.375, 3.266, -7.478], [-6.402, 5.242, -7.4], [-9.551, 5.188, -7.382], [-3.211, 5.146, -7.371], [-9.535, 3.25, -7.246], [-3.204, 3.215, -7.181], [-1.608, 0.616, -6.49], [-4.8, 0.645, -6.492], [-7.963, 0.665, -6.456], [-4.855, 2.596, -6.415], [-1.573, 2.562, -6.401], [-7.902, 2.623, -6.398], [-4.787, 0.003, -4.602], [-4.799, 3.239, -4.6], [-1.596, -0.008, -4.599], [-1.589, 3.232, -4.59], [-7.968, 0.01, -4.592], [-7.958, 3.25, -4.588], [-6.377, 2.599, -3.682], [-6.377, 0.642, -3.682], [-3.188, 2.599, -3.682], [-3.188, 0.642, -3.682], [0.0, 2.599, -3.682], [0.0, 0.642, -3.682], [-3.188, 0.002, -1.841], [-3.188, 3.239, -1.841], [0.0, 0.002, -1.841], [0.0, 3.239, -1.841], [-6.377, 0.002, -1.841], [-6.377, 3.239, -1.841], [-4.783, 2.599, -0.92], [-4.783, 0.642, -0.92], [-1.594, 2.599, -0.92], [-1.594, 0.642, -0.92], [-7.971, 2.599, -0.92], [-7.971, 0.642, -0.92], [-1.594, 0.002, 0.92], [-1.594, 3.239, 0.92], [-7.971, 0.002, 0.92], [-7.971, 3.239, 0.92], [-4.783, 0.002, 0.92], [-4.783, 3.239, 0.92], [-3.188, 2.599, 1.841], [-3.188, 0.642, 1.841], [0.0, 2.599, 1.841], [0.0, 0.642, 1.841], [-6.377, 2.599, 1.841], [-6.377, 0.642, 1.841], [0.0, 0.002, 3.682], [0.0, 3.239, 3.682], [-6.377, 0.002, 3.682], [-6.377, 3.239, 3.682], [-3.188, 0.002, 3.682], [-3.188, 3.239, 3.682], [-1.599, 2.604, 4.587], [-1.604, 0.652, 4.577], [-7.968, 2.603, 4.592], [-7.968, 0.648, 4.59], [-4.778, 2.596, 4.606], [-4.778, 0.634, 4.628], [-1.655, 5.199, 6.37], [-7.929, 5.196, 6.392], [-4.767, 5.181, 6.462], [-1.617, 3.251, 6.455], [-4.763, 3.222, 6.474], [-7.955, 3.243, 6.468], [-0.028, 0.701, 7.194], [-0.012, 2.653, 7.329], [-6.376, 0.61, 7.37], [-6.346, 2.565, 7.377], [-3.162, 0.621, 7.42], [-3.188, 2.582, 7.418], [-0.092, 0.075, 8.907], [-6.387, 5.114, 9.194], [-3.14, 5.156, 9.267], [-6.351, 3.161, 9.244], [-3.165, 3.195, 9.29], [-0.033, 3.272, 9.295], [-8.073, 0.518, 9.989], [-4.788, 0.637, 10.046], [-7.921, 2.409, 10.061], [-1.634, 2.537, 10.252], [-1.502, 0.568, 10.304], [-4.761, 2.61, 10.332], [-9.271, 4.569, 11.331], [-4.639, 5.083, 11.795], [-8.116, 3.038, 11.884], [-1.575, 3.052, 12.217], [-1.918, 0.837, 12.889], [-6.576, 3.383, 13.135], [-3.433, 3.311, 13.338], [-8.334, 0.715, 13.544], [-0.276, 3.311, 14.031], [-4.972, 0.797, 14.282], [-2.62, 4.653, 15.622], [-2.629, 2.071, 15.644], [-0.276, 0.771, 15.683], [-7.428, 2.052, 15.685], [-5.011, 3.372, 15.728], [-7.43, 4.652, 15.733], [-0.228, 3.364, 17.318], [-4.998, 0.765, 17.387], [-6.574, 3.359, 17.934], [-1.832, 0.769, 17.872], [-8.175, 0.766, 18.435], [-3.397, 3.366, 18.448], [-5.762, 2.062, 20.128], [-0.989, 4.666, 20.057], [-5.762, 4.662, 20.136], [-0.99, 2.064, 20.062], [-8.15, 3.363, 20.084], [-3.38, 0.768, 20.103], [-8.125, 0.768, 21.738], [-3.367, 3.366, 21.759], [-4.931, 0.762, 22.344], [-0.171, 3.365, 22.221], [-6.502, 3.354, 22.912], [-1.764, 0.773, 22.801]]}, "structure_relaxed_in_r2scan": {"lattice_angstrom": [[0.0, 5.194, 0.0], [-9.565, 0.0, 0.0], [1.749, 2.328, 37.164]], "species": ["W", "W", "W", "W", "W", "W", "Hf", "Hf", "Ga", "W", "Hf", "Hf", "N", "N", "N", "Ga", "Ga", "N", "Ga", "Ga", "Ga", "N", "N", "N", "N", "N", "Ga", "Ga", "Ga", "Ga", "N", "Ga", "N", "Ga", "N", "Ga", "N", "Ga", "N", "Ga", "N", "Ga", "N", "Ga", "N", "Ga", "N", "Ga", "N", "Ga", "N", "Ga", "N", "Ga", "N", "Ga", "N", "Ga", "N", "Ga", "N", "Ga", "N", "Ga", "N", "Ga", "N", "Ga", "N", "Ga", "N", "Ga", "N", "Ga", "N", "Ga", "N", "Ga", "Ga", "Ga", "N", "N", "N", "N", "Ga", "N", "Ga", "N", "Ga", "Ga", "Ga", "Ga", "N", "N", "N", "N", "N", "Ga", "Ga", "N", "Ga", "Hf", "Ga", "N", "N", "Hf", "Hf", "W", "Ga", "Hf", "Hf", "W", "W", "W", "W", "W", "W", "Hf", "Hf", "W", "W", "Hf", "Hf", "W", "W", "W", "W", "W", "W", "Hf", "Hf", "W", "W", "Hf", "Hf"], "cartesian_positions_angstrom": [[-1.02, 2.239, -12.896], [-3.429, 0.978, -12.841], [-1.005, 4.853, -12.869], [-5.796, 4.819, -12.7], [-8.158, 3.518, -12.688], [-5.807, 2.216, -12.668], [-3.385, 3.638, -11.372], [-8.084, 0.757, -10.871], [-0.56, 3.555, -10.764], [-4.838, 0.865, -10.442], [-1.738, 0.944, -10.276], [-6.386, 3.366, -9.764], [-3.339, 5.044, -9.363], [-6.475, 0.31, -9.37], [-9.537, 0.695, -9.185], [-3.585, 2.795, -8.97], [-9.027, 2.584, -8.956], [-6.373, 3.277, -7.444], [-6.406, 5.242, -7.409], [-9.55, 5.198, -7.386], [-3.209, 5.136, -7.362], [-9.53, 3.267, -7.232], [-3.201, 3.204, -7.171], [-1.606, 0.621, -6.474], [-4.801, 0.646, -6.477], [-7.965, 0.678, -6.441], [-4.858, 2.596, -6.414], [-1.566, 2.567, -6.411], [-7.9, 2.632, -6.405], [-4.788, 0.002, -4.613], [-4.797, 3.242, -4.58], [-1.595, -0.008, -4.61], [-1.59, 3.233, -4.579], [-7.968, 0.011, -4.606], [-7.958, 3.253, -4.572], [-6.377, 2.599, -3.682], [-6.377, 0.642, -3.682], [-3.188, 2.599, -3.682], [-3.188, 0.642, -3.682], [0.0, 2.599, -3.682], [0.0, 0.642, -3.682], [-3.188, 0.002, -1.841], [-3.188, 3.239, -1.841], [0.0, 0.002, -1.841], [0.0, 3.239, -1.841], [-6.377, 0.002, -1.841], [-6.377, 3.239, -1.841], [-4.783, 2.599, -0.92], [-4.783, 0.642, -0.92], [-1.594, 2.599, -0.92], [-1.594, 0.642, -0.92], [-7.971, 2.599, -0.92], [-7.971, 0.642, -0.92], [-1.594, 0.002, 0.92], [-1.594, 3.239, 0.92], [-7.971, 0.002, 0.92], [-7.971, 3.239, 0.92], [-4.783, 0.002, 0.92], [-4.783, 3.239, 0.92], [-3.188, 2.599, 1.841], [-3.188, 0.642, 1.841], [0.0, 2.599, 1.841], [0.0, 0.642, 1.841], [-6.377, 2.599, 1.841], [-6.377, 0.642, 1.841], [0.0, 0.002, 3.682], [0.0, 3.239, 3.682], [-6.377, 0.002, 3.682], [-6.377, 3.239, 3.682], [-3.188, 0.002, 3.682], [-3.188, 3.239, 3.682], [-1.602, 2.602, 4.592], [-1.602, 0.651, 4.574], [-7.969, 2.603, 4.599], [-7.97, 0.649, 4.584], [-4.78, 2.601, 4.616], [-4.776, 0.641, 4.616], [-1.641, 5.199, 6.388], [-7.95, 5.201, 6.408], [-4.765, 5.199, 6.466], [-1.625, 3.25, 6.428], [-4.773, 3.24, 6.463], [-7.971, 3.248, 6.446], [-0.03, 0.676, 7.235], [-0.027, 2.626, 7.322], [-6.376, 0.648, 7.333], [-6.366, 2.602, 7.385], [-3.159, 0.642, 7.408], [-3.192, 2.603, 7.421], [-0.1, 0.022, 8.984], [-6.373, 5.196, 9.173], [-3.129, 5.19, 9.277], [-6.376, 3.243, 9.225], [-3.175, 3.234, 9.264], [-0.061, 3.262, 9.176], [-8.035, 0.666, 9.933], [-4.782, 0.684, 10.037], [-7.995, 2.599, 10.067], [-1.611, 2.606, 10.237], [-1.48, 0.606, 10.32], [-4.78, 2.648, 10.334], [-9.026, 5.075, 11.554], [-4.685, 5.001, 11.756], [-8.257, 3.279, 11.872], [-1.754, 2.903, 12.166], [-2.083, 0.738, 12.759], [-6.572, 3.309, 13.152], [-3.485, 3.234, 13.314], [-7.647, 0.737, 13.51], [-0.296, 3.111, 13.807], [-4.925, 0.715, 14.247], [-2.543, 4.541, 15.519], [-2.544, 1.948, 15.545], [-0.186, 0.626, 15.409], [-7.357, 1.974, 15.684], [-4.928, 3.278, 15.664], [-7.351, 4.557, 15.676], [-0.172, 3.246, 17.162], [-4.907, 0.671, 17.314], [-6.5, 3.267, 17.856], [-1.717, 0.653, 17.748], [-8.12, 0.661, 18.335], [-3.301, 3.259, 18.346], [-5.68, 1.966, 20.031], [-0.916, 4.566, 19.936], [-5.686, 4.564, 20.037], [-0.917, 1.968, 19.941], [-8.081, 3.268, 19.98], [-3.299, 0.666, 19.995], [-8.052, 0.669, 21.627], [-3.296, 3.268, 21.647], [-4.877, 0.663, 22.236], [-0.093, 3.273, 22.1], [-6.428, 3.252, 22.808], [-1.692, 0.69, 22.682]]}}], "notes_on_the_results": {"notes": ["in its cell the two crystals have mixed, so the interface isn't abrupt: the barrier there is that of the mixed layer found, and not of the contact's own crystal and face, and the interface energy includes the heat of that reaction, as far as this thin cell and short search let it go", "the search could add or remove atoms at the chemical potentials given, as if from a reservoir, and the interface energy includes what that gained; had the two crystals been their only source, with pure elements left over, the same cells would give 1.00 J/m², or less if those elements reacted in turn"]}, "run_times": ["structure search with the learned potential PET-MAD (135 atoms): 693 s on 16 vCPUs (AMD EPYC).", "r²SCAN relaxation in our DFT code (135 atoms): 423 s on 16 vCPUs (AMD EPYC).", "r²SCAN single point in our DFT code (135 atoms): 1,045 s on 16 vCPUs (AMD EPYC)."]}